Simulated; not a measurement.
{"formula": "MgO", "space_group": "Fm-3m", "property": "a dopant's or impurity's charge states, levels and formation energy", "of": {"defect": "Pd on Mg's site"}, "series": ["Guests on Mg's site in MgO (Fm-3m)", "Pd on Mg's site in different crystals"], "results": {"r²SCAN": {"method": {"name": "r²SCAN supercell at one k-point, searched from several starting structures in PBEsol, corrected for its size, and set against HSE06's band edges, with the energies of the states that are stable or nearly so from a larger supercell of 160 atoms", "program": "VASP 6.6.1 for the supercells and the alignment of the band edges, and our DFT code for the host's permittivities, gap in HSE06 and competing phases, with our own scripts for the search, the relaxations and the size correction", "known_error": "As it's run here, against 33 measured levels of 4d and 5d metals on a site (21 in Si or Ge), this method was 0.18 eV off on average, or 14% of the gap (35% at worst), and mostly too high, where guessing mid-gap is 26% off. Any that it didn't find in the gap (5) count as at its edge. That passed our mark. The tests of the method as it's run here weren't blind: the calculation, and our rules for which values count, were refined after results on those cases had been seen, though nothing was fitted to them. Formation energies were checked only for 8 interstitial 3d metals in Si, and were 0.43 eV (16%) from measured ones on average, and mostly too low.", "formation_energies": "They are VASP's, all lowered by 0.11 eV, which is our DFT code's difference from it on single points at a charge of 0, each with its own elements. That is because VASP's PAW files here are lighter."}, "values": {"host_band_gap_in_HSE06_eV": 6.54, "stable_charges": [2, 1, 0, -1, -2], "transition_levels": [{"charges": "+2/+1", "above_valence_band_eV": 1.91, "below_conduction_band_eV": 4.63}, {"charges": "+1/0", "above_valence_band_eV": 2.43, "below_conduction_band_eV": 4.11}, {"charges": "0/-1", "above_valence_band_eV": 4.53, "below_conduction_band_eV": 2.01}, {"charges": "-1/-2", "above_valence_band_eV": 5.96, "below_conduction_band_eV": 0.58}], "formation_energy_with_fermi_level_at_valence_band_top_eV": {"+2": -2.99, "+1": -1.08, "0": 1.35, "-1": 5.88, "-2": 11.83}, "formation_energy_with_fermi_level_in_mid_gap_eV": 1.35, "growth_for_these_energies": {"favours_the_defect": "most", "chemical_potentials_from_elements_at_0_K_eV": {"Pd": 0.0, "Mg": -4.76}, "in_equilibrium_with": ["solid PdO from the Materials Project"]}, "unpaired_electrons": {"+2": 0, "+1": 1, "0": 2, "-1": 1, "-2": 0}, "capture_of_a_carrier": {"charge_before": 1, "captures": "electron", "zero_phonon_line_eV": 4.11, "relaxation_energy_eV": 1.47, "mean_phonon_energy_meV": 77, "huang_rhys_factor": 19.1, "classical_barrier_to_nonradiative_capture_eV": 1.18, "emission_peak_if_radiative_eV": 2.63, "emission_width_at_300_K_eV": 0.83}}, "bader_charges": {"method": "Bader's partition of r²SCAN's density in our DFT code, on VASP's structures and spins, in units of e. They are usually much smaller than formal charges.", "by_the_cell's_charge": {"+2": {"guest": 1.4, "atom_that_it_replaces": 1.74, "nearest_neighbours": [{"element": "O", "count": 6, "mean_charge": -1.43, "in_the_perfect_crystal": -1.74}]}, "+1": {"guest": 1.16, "atom_that_it_replaces": 1.74, "nearest_neighbours": [{"element": "O", "count": 6, "mean_charge": -1.52, "in_the_perfect_crystal": -1.74}]}, "0": {"guest": 0.88, "atom_that_it_replaces": 1.74, "nearest_neighbours": [{"element": "O", "count": 6, "mean_charge": -1.61, "in_the_perfect_crystal": -1.74}]}, "−1": {"guest": 0.39, "atom_that_it_replaces": 1.74, "nearest_neighbours": [{"element": "O", "count": 6, "mean_charge": -1.66, "in_the_perfect_crystal": -1.74}]}, "−2": {"guest": -0.23, "atom_that_it_replaces": 1.74, "nearest_neighbours": [{"element": "Mg", "count": 2, "mean_charge": 1.74, "in_the_perfect_crystal": 1.74}, {"element": "O", "count": 6, "mean_charge": -1.69, "in_the_perfect_crystal": -1.74}]}}}, "second_code": {"method": "Our DFT code repeated the stable states in r²SCAN as single points on VASP's structures and spins, with its own PAW files and its own energies of the elements. It then searched each for a lower electronic state, with the spin free and the atoms held. The structures, the band edges, any change in a larger supercell and any hydrogen-like estimate are taken from the first calculation, so those aren't checked.", "levels_above_valence_band": {"(+2/+1)": {"VASP_eV": 1.91, "dft_eV": 1.93, "difference_as_percent_of_the_gap": 0.3}, "(+1/0)": {"VASP_eV": 2.43, "dft_eV": 2.44, "difference_as_percent_of_the_gap": 0.1}, "(0/−1)": {"VASP_eV": 4.53, "dft_eV": 4.54, "difference_as_percent_of_the_gap": 0.1}, "(−1/−2)": {"VASP_eV": 5.96, "dft_eV": 5.94, "difference_as_percent_of_the_gap": -0.2}}, "formation_energy_from_the_elements_in_mid_gap": {"VASP_eV": 6.22, "dft_eV": 6.11, "difference_as_percent": -1.7}, "search_by_charge": {"+2": "It found no state more than 0.05 eV lower.", "+1": "It found no state more than 0.05 eV lower.", "0": "It found no state more than 0.05 eV lower.", "−1": "It found no state more than 0.05 eV lower.", "−2": "It found no state more than 0.05 eV lower."}}, "g0w0": {"method": "Our DFT code ran G₀W₀ from r²SCAN, without spin–orbit coupling, on the host's own cell, with a k-mesh of 5×5×5, and on the defect's closed shells, with the supercell's 78 sites and one k-point. A closed shell's quasiparticle gives the level with the atoms held, and our own code corrects that for the cell's size, taking its charge as a point. VASP's energy of the relaxation that follows is added where an electron leaves, and subtracted where one arrives. A level that takes several electrons at once is the mean of its steps. These levels weren't converged in the cell's size or checked against measurements, and a d or f level can depend strongly on the functional from which G₀W₀ starts.", "host's_gap_eV": 8.15, "levels": {"(+2/+1)": {"r²SCAN's_level_as_percent_of_HSE06's_gap": 29, "G₀W₀'s_level_above_its_valence_band_eV": 2.34, "as_percent_of_its_gap": 29, "steps": [{"from_charge": 2, "to_charge": 1, "G₀W₀'s_level_with_the_atoms_held_eV": 3.66, "r²SCAN's_relaxation_energy_eV": 1.39, "change_in_a_larger_supercell_eV": 0.07}]}, "(−1/−2)": {"r²SCAN's_level_as_percent_of_HSE06's_gap": 91, "doubt": "Our DFT code warned of this quasiparticle, or it mixes several of r²SCAN's orbitals.", "G₀W₀'s_level_above_its_valence_band_eV": 6.9, "as_percent_of_its_gap": 85, "steps": [{"from_charge": -2, "to_charge": -1, "G₀W₀'s_level_with_the_atoms_held_eV": 5.48, "r²SCAN's_relaxation_energy_eV": 1.48, "change_in_a_larger_supercell_eV": -0.06}]}}}}, "HSE06": {"method": {"name": "HSE06 supercell at one k-point, with the atoms relaxed from where r²SCAN left them after a search in PBEsol, and corrected for its size, with r²SCAN's changes of energy in a larger supercell of 160 atoms", "program": "Our DFT code, after the semilocal runs in VASP 6.6.1, with our own scripts for the search, the relaxations and the size correction", "known_error": "As it's run here, against 33 measured levels of 4d and 5d metals on a site (21 in Si or Ge), this method was 0.12 eV off on average, or 10% of the gap (32% at worst), and mostly too high, where guessing mid-gap is 26% off. Any that it didn't find in the gap (6) count as at its edge. That passed our mark. The tests of the method as it's run here weren't blind: the calculation, and our rules for which values count, were refined after results on those cases had been seen, though nothing was fitted to them."}, "values": {"host_band_gap_eV": 6.54, "stable_charges": [2, 1, 0, -1, -2], "transition_levels": [{"charges": "+2/+1", "above_valence_band_eV": 1.7, "below_conduction_band_eV": 4.84}, {"charges": "+1/0", "above_valence_band_eV": 2.22, "below_conduction_band_eV": 4.32}, {"charges": "0/-1", "above_valence_band_eV": 4.26, "below_conduction_band_eV": 2.28}, {"charges": "-1/-2", "above_valence_band_eV": 5.87, "below_conduction_band_eV": 0.67}], "capture_of_a_carrier": {"charge_before": -1, "captures": "hole", "zero_phonon_line_eV": 4.26, "relaxation_energy_eV": 1.32, "mean_phonon_energy_meV": 73, "huang_rhys_factor": 18.1, "classical_barrier_to_nonradiative_capture_eV": 1.64, "emission_peak_if_radiative_eV": 2.94, "emission_width_at_300_K_eV": 0.78}}}, "DD-RSH-CAM": {"method": {"name": "DD-RSH-CAM supercell at one k-point, with the atoms relaxed from where r²SCAN left them after a search in PBEsol, and corrected for its size, with r²SCAN's changes of energy in a larger supercell of 160 atoms", "program": "Our DFT code, after the semilocal runs in VASP 6.6.1, with our own scripts for the search, the relaxations and the size correction", "known_error": "As it's run here, against 31 measured levels of 4d and 5d metals on a site (21 in Si or Ge), this method was 0.17 eV off on average, or 13% of the gap (32% at worst), and mostly too high, where guessing mid-gap is 25% off. Any that it didn't find in the gap (6) count as at its edge. That passed our mark. It gave no value for 2 more. The tests of the method as it's run here weren't blind: the calculation, and our rules for which values count, were refined after results on those cases had been seen, though nothing was fitted to them."}, "values": {"host_band_gap_eV": 8.53, "stable_charges": [2, 1, 0, -1, -2], "transition_levels": [{"charges": "+2/+1", "above_valence_band_eV": 2.69, "below_conduction_band_eV": 5.84}, {"charges": "+1/0", "above_valence_band_eV": 3.04, "below_conduction_band_eV": 5.48}, {"charges": "0/-1", "above_valence_band_eV": 5.67, "below_conduction_band_eV": 2.86}, {"charges": "-1/-2", "above_valence_band_eV": 7.5, "below_conduction_band_eV": 1.02}], "capture_of_a_carrier": {"charge_before": 1, "captures": "electron", "zero_phonon_line_eV": 5.48, "relaxation_energy_eV": 1.77, "mean_phonon_energy_meV": 80, "huang_rhys_factor": 22.3, "classical_barrier_to_nonradiative_capture_eV": 1.94, "emission_peak_if_radiative_eV": 3.71, "emission_width_at_300_K_eV": 0.93}}}}, "agreement": "The functionals r²SCAN, HSE06 and DD-RSH-CAM agree that this defect can turn positive (a donor level) or negative (an acceptor level), and that it is stable at a charge of +2, +1, 0, −1 and −2. A level counts here however deep it is, and needn't dope the crystal. Of the levels that can be compared, (+2/+1) differs most: r²SCAN, HSE06 and DD-RSH-CAM put it 29%, 26% and 32% of the way up their gaps, and differ by 6% of the gap. These results aren't independent: the hybrids start from r²SCAN's structures and spins, or from each other's, and try no other charge, and r²SCAN takes HSE06's band edges.", "formation_energy_from_the_elements_in_mid_gap": {"about": "The guest comes from its element at 0 K, and any atom that it replaces returns to its own, so no compound limits their chemical potentials. The Fermi level is in the middle of HSE06's gap, and each method has its own lowest charge there. The elements have r²SCAN's structures and magnetic orders in each method, but for weak moments and moves worth under 0.05 eV, and any change that r²SCAN found in a larger supercell is added in each. Unless it's noted otherwise, the r²SCAN and rev-vdW-DF2 values are VASP's, shifted by our DFT code's difference from it on single points in r²SCAN. The HSE06 value comes from the same code and supercells as its levels, with no dispersion forces. The rev-vdW-DF2 value comes from single points in VASP on r²SCAN's structures and spins, at each charge within 0.5 eV of the lowest in r²SCAN. HSE06's and rev-vdW-DF2's formation energies haven't been checked against measurements. HSE06's value rests on elemental Pd, and a hybrid is poorly suited to a metal with partly filled d bands.", "r²SCAN": {"program": "VASP, shifted towards our DFT code", "charge": 0, "energy_eV": 6.11}, "HSE06": {"program": "our DFT code", "charge": 0, "energy_eV": 5.75, "by_charge_with_fermi_level_at_valence_band_top_eV": {"+2": 1.82, "+1": 3.52, "0": 5.75, "−1": 10.01, "−2": 15.88}}, "rev-vdW-DF2": {"program": "VASP, shifted towards our DFT code", "charge": 0, "energy_eV": 6.32}, "agreement": {"on_the_sign": "they agree", "spread_eV": 0.57, "spread_as_percent_of_the_mean_size": 9}}, "explaining_quantities": {"about": "These are for the first supercell, and the charges that came out stable, except those whose energy is only an estimate. Each functional relaxes from the last one's structure, and stops once it's predicted to gain under 8 meV more (16 in r²SCAN, after its first step), so distances may be a few hundredths of an Å off its own minimum, or still the last one's. One k-point can split bonds that should be equal, by as much as 6% for a soft centre in a narrow gap, and so a splitting of that size doesn't show a real distortion. A guest's move off its site may be false too. Orbitals are Kohn–Sham ones at the supercell's one k-point, which misses the band edges, and count from that functional's own valence-band top with no correction for the cell's charge, so they aren't transition levels. The nearest atoms needn't all be bonded.", "host_band_edges_on_r²SCAN's_structure_with_the_mean_potentials_aligned": {"r²SCAN": {"valence_band_top_eV": 0.0, "conduction_band_bottom_eV": 5.66}, "HSE06": {"valence_band_top_eV": -0.84, "conduction_band_bottom_eV": 5.7}}, "host_static_permittivity_in_r²SCAN_principal_values": [9.8, 9.8, 9.8], "r²SCAN": {"moments_and_shares": "within VASP's atomic spheres", "nearest_atoms_of_the_replaced_atom_Å": {"O": [2.1, 2.1, 2.1, 2.1, 2.1, 2.1]}, "by_charge": {"+2": {"nearest_atoms_Å": {"O": [2.03, 2.04, 2.04, 2.04, 2.04, 2.04]}, "guest_off_its_site_Å": 0.01, "largest_move_of_a_host_atom_Å": 0.07, "the_cell's_moment_μB": 0, "highest_filled_orbital": {"eV": -0.28, "percent_on_the_guest": 1}, "lowest_empty_orbital": {"eV": 1.93, "percent_on_the_guest": 54}}, "+1": {"no_atom_moved_in_this_functional": true, "nearest_atoms_Å": {"O": [2.06, 2.06, 2.07, 2.07, 2.22, 2.22]}, "guest_off_its_site_Å": 0.0, "largest_move_of_a_host_atom_Å": 0.12, "the_cell's_moment_μB": 1, "moment_on_the_guest_μB": 0.6, "highest_filled_orbital": {"eV": 1.33, "percent_on_the_guest": 52}, "lowest_empty_orbital": {"eV": 2.17, "percent_on_the_guest": 56}}, "0": {"no_atom_moved_in_this_functional": true, "nearest_atoms_Å": {"O": [2.2, 2.2, 2.2, 2.2, 2.2, 2.2]}, "guest_off_its_site_Å": 0.0, "largest_move_of_a_host_atom_Å": 0.1, "the_cell's_moment_μB": 2, "moment_on_the_guest_μB": 1.31, "highest_filled_orbital": {"eV": 1.59, "percent_on_the_guest": 54}, "lowest_empty_orbital": {"eV": 3.48, "percent_on_the_guest": 70}}, "-1": {"nearest_atoms_Å": {"O": [2.24, 2.24, 2.27, 2.27, 2.38, 2.38]}, "guest_off_its_site_Å": 0.0, "largest_move_of_a_host_atom_Å": 0.28, "the_cell's_moment_μB": 1, "moment_on_the_guest_μB": 0.77, "highest_filled_orbital": {"eV": 3.65, "percent_on_the_guest": 78}, "lowest_empty_orbital": {"eV": 4.37, "percent_on_the_guest": 78}}, "-2": {"no_atom_moved_in_this_functional": true, "nearest_atoms_Å": {"O": [2.21, 2.27, 2.29, 2.48, 2.48, 2.52], "Mg": [2.67, 2.69, 2.73]}, "guest_off_its_site_Å": 0.28, "largest_move_of_a_host_atom_Å": 0.31, "the_cell's_moment_μB": 0, "highest_filled_orbital": {"eV": 4.56, "percent_on_the_guest": 83}, "lowest_empty_orbital": {"eV": 6.29, "percent_on_the_guest": 12}}}}, "HSE06": {"moments_and_shares": "Hirshfeld's and Voronoi's, in our DFT code", "nearest_atoms_of_the_replaced_atom_Å": {"O": [2.1, 2.1, 2.1, 2.1, 2.1, 2.1]}, "by_charge": {"+2": {"nearest_atoms_Å": {"O": [2.01, 2.01, 2.01, 2.01, 2.01, 2.01]}, "guest_off_its_site_Å": 0.0, "largest_move_of_a_host_atom_Å": 0.09, "the_cell's_moment_μB": 0, "highest_filled_orbital": {"eV": -0.29, "percent_on_the_guest": 0}, "lowest_empty_orbital": {"eV": 3.39, "percent_on_the_guest": 47}}, "+1": {"nearest_atoms_Å": {"O": [2.05, 2.05, 2.05, 2.05, 2.21, 2.21]}, "guest_off_its_site_Å": 0.0, "largest_move_of_a_host_atom_Å": 0.11, "the_cell's_moment_μB": 1, "moment_on_the_guest_μB": 0.6, "highest_filled_orbital": {"eV": 1.18, "percent_on_the_guest": 39}, "lowest_empty_orbital": {"eV": 3.61, "percent_on_the_guest": 51}}, "0": {"nearest_atoms_Å": {"O": [2.19, 2.19, 2.19, 2.19, 2.19, 2.19]}, "guest_off_its_site_Å": 0.0, "largest_move_of_a_host_atom_Å": 0.09, "the_cell's_moment_μB": 2, "moment_on_the_guest_μB": 1.33, "highest_filled_orbital": {"eV": 1.5, "percent_on_the_guest": 43}, "lowest_empty_orbital": {"eV": 5.0, "percent_on_the_guest": 65}}, "-1": {"nearest_atoms_Å": {"O": [2.23, 2.23, 2.26, 2.26, 2.37, 2.37]}, "guest_off_its_site_Å": 0.0, "largest_move_of_a_host_atom_Å": 0.27, "the_cell's_moment_μB": 1, "moment_on_the_guest_μB": 0.76, "highest_filled_orbital": {"eV": 3.34, "percent_on_the_guest": 66}, "lowest_empty_orbital": {"eV": 6.07, "percent_on_the_guest": 72}}, "-2": {"nearest_atoms_Å": {"O": [2.22, 2.28, 2.3, 2.48, 2.48, 2.52], "Mg": [2.68, 2.7, 2.75]}, "guest_off_its_site_Å": 0.28, "largest_move_of_a_host_atom_Å": 0.32, "the_cell's_moment_μB": 0, "highest_filled_orbital": {"eV": 4.35, "percent_on_the_guest": 74}, "lowest_empty_orbital": {"eV": 7.23, "percent_on_the_guest": 5}}}}, "DD-RSH-CAM": {"moments_and_shares": "Hirshfeld's and Voronoi's, in our DFT code", "nearest_atoms_of_the_replaced_atom_Å": {"O": [2.1, 2.1, 2.1, 2.1, 2.1, 2.1]}, "by_charge": {"+2": {"nearest_atoms_Å": {"O": [1.99, 1.99, 1.99, 1.99, 1.99, 1.99]}, "guest_off_its_site_Å": 0.0, "largest_move_of_a_host_atom_Å": 0.11, "the_cell's_moment_μB": 0, "highest_filled_orbital": {"eV": -0.3, "percent_on_the_guest": 0}, "lowest_empty_orbital": {"eV": 5.87, "percent_on_the_guest": 48}}, "+1": {"nearest_atoms_Å": {"O": [2.03, 2.03, 2.03, 2.03, 2.21, 2.21]}, "guest_off_its_site_Å": 0.0, "largest_move_of_a_host_atom_Å": 0.11, "the_cell's_moment_μB": 1, "moment_on_the_guest_μB": 0.67, "highest_filled_orbital": {"eV": 0.91, "percent_on_the_guest": 32}, "lowest_empty_orbital": {"eV": 5.95, "percent_on_the_guest": 52}}, "0": {"nearest_atoms_Å": {"O": [2.19, 2.19, 2.19, 2.19, 2.19, 2.19]}, "guest_off_its_site_Å": 0.0, "largest_move_of_a_host_atom_Å": 0.09, "the_cell's_moment_μB": 2, "moment_on_the_guest_μB": 1.44, "highest_filled_orbital": {"eV": 1.0, "percent_on_the_guest": 33}, "lowest_empty_orbital": {"eV": 7.85, "percent_on_the_guest": 69}}, "-1": {"nearest_atoms_Å": {"O": [2.24, 2.24, 2.26, 2.25, 2.37, 2.37]}, "guest_off_its_site_Å": 0.0, "largest_move_of_a_host_atom_Å": 0.27, "the_cell's_moment_μB": 1, "moment_on_the_guest_μB": 0.81, "highest_filled_orbital": {"eV": 3.23, "percent_on_the_guest": 64}, "lowest_empty_orbital": {"eV": 9.21, "percent_on_the_guest": 32}}, "-2": {"nearest_atoms_Å": {"O": [2.25, 2.3, 2.32, 2.46, 2.46, 2.51], "Mg": [2.71, 2.73, 2.77]}, "guest_off_its_site_Å": 0.23, "largest_move_of_a_host_atom_Å": 0.32, "the_cell's_moment_μB": 0, "highest_filled_orbital": {"eV": 4.36, "percent_on_the_guest": 74}, "lowest_empty_orbital": {"eV": 9.28, "percent_on_the_guest": 5}}}}}, "structure": {"host": {"relaxed_in": "r²SCAN", "relaxed_by": "our DFT code", "cell": {"a": 4.204}, "sites": [["Mg", "4a", 0, 0, 0], ["O", "4b", 0.5, 0.5, 0.5]], "starting_structure": "a measured one from the Crystallography Open Database"}, "defect_in_r²SCAN": {"supercell_vectors_Å": [[-6.306, 4.204, 6.306], [-6.306, -6.306, 4.204], [6.306, 4.204, 6.306]], "the_16_nearest_atoms_from_the_guest_by_charge_Å": {"+2": [["O", 0.0, 0.0, 2.03], ["O", 0.0, 2.04, -0.01], ["O", 2.04, 0.01, -0.01], ["O", 0.0, -2.04, -0.01], ["O", -2.04, 0.0, -0.01], ["O", 0.01, 0.0, -2.04], ["Mg", 0.0, -2.13, 2.12], ["Mg", -2.13, 0.0, 2.13], ["Mg", 0.0, 2.13, 2.13], ["Mg", 2.14, 0.01, 2.13], ["Mg", 2.14, -2.13, -0.01], ["Mg", -2.13, 2.14, -0.01], ["Mg", -2.14, -2.14, -0.01], ["Mg", 2.14, 2.14, -0.01], ["Mg", 0.0, 2.14, -2.14], ["Mg", 0.0, -2.13, -2.15]], "+1": [["O", 0.0, 0.0, -2.06], ["O", 0.0, 0.0, 2.06], ["O", 0.0, 2.07, 0.0], ["O", 0.0, -2.07, 0.0], ["O", -2.22, 0.0, 0.0], ["O", 2.22, 0.0, 0.0], ["Mg", 0.0, -2.12, -2.12], ["Mg", 0.0, 2.12, -2.11], ["Mg", 0.0, -2.12, 2.12], ["Mg", 0.0, 2.12, 2.12], ["Mg", -2.14, 0.0, -2.1], ["Mg", -2.14, 0.0, 2.1], ["Mg", -2.14, 2.1, 0.0], ["Mg", -2.14, -2.1, 0.0], ["Mg", 2.14, -2.1, 0.0], ["Mg", 2.14, 2.1, 0.0]], "0": [["O", 0.0, 0.0, 2.2], ["O", 0.0, 0.0, -2.2], ["O", 0.0, 2.2, 0.0], ["O", 0.0, -2.2, 0.0], ["O", -2.2, 0.0, 0.0], ["O", 2.2, 0.0, 0.0], ["Mg", 0.0, 2.1, -2.1], ["Mg", 0.0, -2.1, 2.1], ["Mg", 2.11, 2.11, 0.0], ["Mg", 2.11, -2.11, 0.0], ["Mg", 0.0, 2.11, 2.11], ["Mg", 0.0, -2.11, -2.11], ["Mg", -2.11, 2.11, 0.0], ["Mg", -2.11, -2.11, 0.0], ["Mg", -2.11, 0.0, 2.11], ["Mg", -2.11, 0.0, -2.11]], "-1": [["O", 0.0, 2.24, 0.0], ["O", 0.0, -2.24, 0.0], ["O", 0.0, 0.0, 2.27], ["O", 0.0, 0.0, -2.27], ["O", 2.38, 0.0, 0.0], ["O", -2.38, 0.0, 0.0], ["Mg", 0.0, -2.08, -2.09], ["Mg", 0.0, 2.08, -2.09], ["Mg", 0.0, 2.08, 2.09], ["Mg", 0.0, -2.08, 2.09], ["Mg", -2.11, -2.07, 0.0], ["Mg", 2.11, 2.07, 0.0], ["Mg", 2.11, -2.07, 0.0], ["Mg", -2.11, 2.07, 0.0], ["Mg", -2.11, 0.0, 2.07], ["Mg", -2.11, 0.0, -2.07]], "-2": [["O", -0.17, 2.2, -0.19], ["O", -0.16, -0.26, 2.25], ["O", 2.27, -0.26, -0.18], ["O", -2.47, -0.24, -0.16], ["O", -0.14, -0.24, -2.47], ["O", -0.14, -2.51, -0.15], ["Mg", -0.13, 1.85, 1.92], ["Mg", 1.94, 1.85, -0.15], ["Mg", 1.93, -0.21, 1.91], ["Mg", -2.19, 1.84, -0.15], ["Mg", -0.13, 1.84, -2.2], ["Mg", -2.19, -0.21, 1.91], ["Mg", 1.93, -0.22, -2.2], ["Mg", -0.13, -2.27, 1.92], ["Mg", 1.94, -2.27, -0.14], ["Mg", -2.19, -0.22, -2.2]]}}}, "notes": {"on all the methods": ["Charges from +2 to −4 were calculated, in a supercell of 78 atoms whose images lie 9.9 Å apart. There, at one mean-value k-point, away from Γ, VASP relaxed 47 defect structures with PBEsol, and then, with r²SCAN, the best at each charge that the defect held. A relaxation stops, often at its first step in the second functional, once it is predicted to gain under 4 meV more in the first or 8 meV in the second (16 after its first step), and that gain is counted. One that runs out of steps may have up to 50 meV left. The size correction (after Kumagai and Oba) uses a static permittivity of 9.8. Of the structures in PBEsol, 20 began from random distortions, at charges of +2, +1, 0, −1 and −2. Where PBEsol left other forms near the best there, the lowest few were relaxed in r²SCAN too. Last, two in PBEsol began from the best structure of a nearby charge. That stage found no clearly lower state that is counted.", "An electron that might trap itself beside it wasn't sought.", "Only the nearest neighbours are listed, so longer bonds may be left out.", "Every value leaves out spin–orbit coupling, which in r²SCAN hardly changes the host's gap.", "The host was relaxed with its symmetry kept. On a coarser k-mesh that both codes took, VASP's gap with the supercell's PAW files differs from our DFT code's in HSE06 by −0.033 eV (−0.5%), and in DD-RSH-CAM by −0.105 eV (−1.2%). The conduction-band bottom is set by our DFT code's gap, so depths below it from VASP's cells would change by as much against VASP's own.", "DD-RSH-CAM's share of exact exchange comes from the electronic permittivity in r²SCAN, and wasn't made self-consistent. Fitted to the screening in the random-phase approximation on r²SCAN's bands, its inverse range is 1.47 Å⁻¹.", "The search can still miss a lower structure. In 91 settled defects of a random sample, twelve further random starting structures at each charge that they held lowered the least energy at some Fermi level by over 0.1 eV in 11, in r²SCAN's first supercell. The median of those falls was 0.4 eV (17% of the gap), and the largest 1.9 eV. Counting unstable charges too, 27 of 424 states fell by over 0.1 eV. This record's values include no such further random structures.", "To scale any error here, 0.1 eV is 1.5% of this crystal's gap in HSE06. The tests and other runs of ours that the methods' notes cite mostly used earlier builds of the programs."], "on r²SCAN": ["Aligned by the mean electrostatic potential, HSE06's valence-band top lies 0.84 eV below r²SCAN's, and its conduction-band bottom 0.04 eV above r²SCAN's, whose gap is 5.66 eV with the supercell's settings. Unless it is said below, a deep level stays put while those edges move, so its depth changes by that edge's shift.", "With r²SCAN, VASP also relaxed the states that are stable or nearly so in a larger supercell, of 160 atoms whose images lie 12.6 Å apart, and corrected them likewise. That changed their energies by −0.09 eV at +2, −0.02 eV at +1, −0.01 eV at 0, −0.03 eV at −1 and −0.09 eV at −2. The results include those changes, while the structures and the relaxation that follows a capture are the first cell's. Any other charge takes the change of the nearest one that was repeated. Counting from the valence-band top, the first cell alone gave (+2/+1) at 1.83 eV; (+1/0) at 2.42 eV; (0/−1) at 4.55 eV; (−1/−2) at 6.02 eV.", "At a charge of 0, with two unpaired electrons and 66% of the atoms' spin on one Pd, it has 6 O at 2.20 Å, where Mg had 6 O at 2.10 Å. At a charge of −1, with one unpaired electron and 74% of the atoms' spin on one Pd, it has 6 O at 2.24 to 2.38 Å, where Mg had 6 O at 2.10 Å. At a charge of +1, with one unpaired electron and 61% of the atoms' spin on one Pd, it has 6 O at 2.06 to 2.22 Å, where Mg had 6 O at 2.10 Å. At a charge of +2, it has 6 O at 2.04 Å, where Mg had 6 O at 2.10 Å. At a charge of −2, it has 6 O at 2.21 to 2.52 Å and 2 Mg at 2.68 Å, where Mg had 6 O at 2.10 Å, and lies 0.3 Å off the site.", "At a charge of +1 the defect can capture an electron from the conduction-band bottom, which frees 4.11 eV. The atoms then move, by 1.3 amu^½ Å in mass-weighted distance, and give 1.47 eV to phonons, so the emission peaks at 2.63 eV. Of that relaxation, 0.51 eV is the correction for the cell's size, mostly for the ions' polarisation beyond it. The motion and its forces are only those within the cell. By the forces that set off that motion, the phonons' mean energy is 77 meV, and so the Huang–Rhys factor is 19. That makes the band 0.79 eV wide at half its height in the cold, and 0.83 eV at 300 K. The two states' parabolas cross 1.2 eV up, which is the classical barrier to capture without light. Any error in HSE06's gap passes into these energies. Stiff modes rule the phonons' mean energy, so the Huang–Rhys factor is a lower bound. This isn't the light of a transition within Pd's own d or f shells, which wasn't calculated. In our tests of an earlier version of this method in GaN, emission peaks were 0.15 to 0.9 eV too low, or 4 to 26% of its gap.", "Where Pd has a partly filled d or f shell, its levels are less sure, since r²SCAN misplaces such a shell.", "With the Fermi level at the valence-band top, the formation energy is 19.79 eV at a charge of −3 and 28.13 eV at −4. By these runs those charges are never stable, and in a larger cell the defect may not keep them.", "O₂ is taken as no richer than at 1000 K and 1 bar, and all else is at 0 K. With the Fermi level less than 1.50 eV above the valence-band top, or less than 0.66 eV below the conduction-band bottom, its energy is below zero, so it would form until it had pushed the Fermi level back.", "HSE06 often makes so wide a gap too narrow, by a few tenths of an eV or, in the widest, by over 2 eV, so levels may lie further from one edge or both than is given, and one just inside the true gap may be missed. The edges' error also passes into the formation energies of charged states, and of those with a shallow or localised carrier.", "The chemical potentials rest on energies at 0 K in r²SCAN, by our DFT code, of the elements, the host and any competing phases, each relaxed within its symmetry and searched for lower magnetic states in small cells. Those phases were picked from lists of known and predicted crystals by earlier calculations and learned potentials' estimates, so one may have been missed. Unmeasured cells that seem to be only the host with a little of the guest weren't counted.", "The formation energy depends only on the difference between the two chemical potentials, and other pairs may give the same."], "on HSE06": ["Our DFT code then relaxed the perfect cell and seven of the defect's structures in HSE06, on the same lattice. The perfect cell's atoms hardly moved. The valence-band top is the perfect cell's highest level, moved by HSE06's step from its k-point to the true top, and the gap of 6.5 eV is HSE06's by our DFT code.", "At each structure's end our DFT code searched for a lower electronic state, with the net spin free. The atoms were held in that search, so it can miss a state that is lower only once they have moved. For the states that count it found none more than 0.03 eV lower.", "With r²SCAN, VASP also relaxed the states that are stable or nearly so in a larger supercell, of 160 atoms whose images lie 12.6 Å apart, and corrected them likewise. That changed their energies by −0.09 eV at +2, −0.02 eV at +1, −0.01 eV at 0, −0.03 eV at −1 and −0.09 eV at −2. HSE06 wasn't run in that cell, and its energies at those charges are given the same changes. Any other charge takes the change of the nearest one that was repeated.", "As the Fermi level rises through the gap, the defect's charge goes from +2 to +1, then 0, then −1, then −2. (+2/+1) lies 1.70 eV above the valence-band top and 4.84 eV below the conduction-band bottom. (+1/0) lies 2.22 eV above the valence-band top and 4.32 eV below the conduction-band bottom. (0/−1) lies 4.26 eV above the valence-band top and 2.28 eV below the conduction-band bottom. (−1/−2) lies 5.87 eV above the valence-band top and 0.67 eV below the conduction-band bottom.", "Counting from the valence-band top, the study from r²SCAN's energies, in the same gap, has (+2/+1) at 1.91 eV; (+1/0) at 2.43 eV; (0/−1) at 4.53 eV; (−1/−2) at 5.96 eV.", "At a charge of 0, with two unpaired electrons and 67% of the atoms' spin on one Pd, it has 6 O at 2.19 Å, where Mg had 6 O at 2.10 Å. At a charge of +1, with one unpaired electron and 60% of the atoms' spin on one Pd, it has 6 O at 2.05 to 2.21 Å, where Mg had 6 O at 2.10 Å. At a charge of −1, with one unpaired electron and 74% of the atoms' spin on one Pd, it has 6 O at 2.23 to 2.37 Å, where Mg had 6 O at 2.10 Å. At a charge of +2, it has 6 O at 2.01 Å, where Mg had 6 O at 2.10 Å. At a charge of −2, it has 6 O at 2.22 to 2.52 Å and 2 Mg at 2.69 Å, where Mg had 6 O at 2.10 Å, and lies 0.3 Å off the site.", "The defect's own relaxation in HSE06 gained 0.05 eV at +2, 0.01 eV at +1, 0.00 eV at 0, 0.01 eV at −1, 0.01 eV at −2, 0.01 eV at −3 and 0.01 eV at −4.", "At a charge of −1 the defect can capture a hole from the valence-band top, which frees 4.26 eV. The atoms then move, by 1.4 amu^½ Å in mass-weighted distance, and give 1.32 eV to phonons, so the emission peaks at 2.94 eV. Of that relaxation, 0.52 eV is the correction for the cell's size, mostly for the ions' polarisation beyond it. The motion and its forces are only those within the cell. By the forces that set off that motion, the phonons' mean energy is 73 meV, and so the Huang–Rhys factor is 18. That makes the band 0.73 eV wide at half its height in the cold, and 0.78 eV at 300 K. The two states' parabolas cross 1.6 eV up, which is the classical barrier to capture without light. Any error in HSE06's gap passes into these energies. Stiff modes rule the phonons' mean energy, so the Huang–Rhys factor is a lower bound. This isn't the light of a transition within Pd's own d or f shells, which wasn't calculated. This hybrid's light, as it's calculated here, wasn't checked against measurement.", "Where Pd has a partly filled d or f shell, its levels are less sure, since its starting structures and spins come from semilocal functionals, and a hybrid too can misplace such a shell.", "HSE06 often makes so wide a gap too narrow, by a few tenths of an eV or, in the widest, by over 2 eV, so levels may lie further from one edge or both than is given, and one just inside the true gap may be missed."], "on DD-RSH-CAM": ["Our DFT code then relaxed the perfect cell and seven of the defect's structures in DD-RSH-CAM, on the same lattice. The perfect cell's atoms hardly moved. The valence-band top is the perfect cell's highest level, moved by DD-RSH-CAM's step from its k-point to the true top, and the gap of 8.5 eV is DD-RSH-CAM's by our DFT code. DD-RSH-CAM's share of exact exchange falls from 100% at short range to 33% at long range, which is the inverse of the crystal's electronic permittivity, and is half way between at 0.3 Å.", "At each structure's end our DFT code searched for a lower electronic state, with the net spin free. The atoms were held in that search, so it can miss a state that is lower only once they have moved. For the states that count it found none more than 0.03 eV lower.", "With r²SCAN, VASP also relaxed the states that are stable or nearly so in a larger supercell, of 160 atoms whose images lie 12.6 Å apart, and corrected them likewise. That changed their energies by −0.09 eV at +2, −0.02 eV at +1, −0.01 eV at 0, −0.03 eV at −1 and −0.09 eV at −2. DD-RSH-CAM wasn't run in that cell, and its energies at those charges are given the same changes. Any other charge takes the change of the nearest one that was repeated.", "As the Fermi level rises through the gap, the defect's charge goes from +2 to +1, then 0, then −1, then −2. (+2/+1) lies 2.69 eV above the valence-band top and 5.84 eV below the conduction-band bottom. (+1/0) lies 3.04 eV above the valence-band top and 5.48 eV below the conduction-band bottom. (0/−1) lies 5.67 eV above the valence-band top and 2.86 eV below the conduction-band bottom. (−1/−2) lies 7.50 eV above the valence-band top and 1.02 eV below the conduction-band bottom.", "Counting from the valence-band top, the study from r²SCAN's energies, in HSE06's gap of 6.5 eV, has (+2/+1) at 1.91 eV; (+1/0) at 2.43 eV; (0/−1) at 4.53 eV; (−1/−2) at 5.96 eV. That puts (+2/+1) 4.63 eV, (+1/0) 4.11 eV, (0/−1) 2.01 eV and (−1/−2) 0.58 eV below HSE06's conduction-band bottom.", "At a charge of 0, with two unpaired electrons and 70% of the atoms' spin on one Pd, it has 6 O at 2.19 Å, where Mg had 6 O at 2.10 Å. At a charge of +1, with one unpaired electron and 65% of the atoms' spin on one Pd, it has 6 O at 2.03 to 2.21 Å, where Mg had 6 O at 2.10 Å. At a charge of −1, with one unpaired electron and 77% of the atoms' spin on one Pd, it has 6 O at 2.24 to 2.37 Å, where Mg had 6 O at 2.10 Å. At a charge of +2, it has 6 O at 1.99 Å, where Mg had 6 O at 2.10 Å. At a charge of −2, it has 6 O at 2.25 to 2.51 Å and 2 Mg at 2.72 Å, where Mg had 6 O at 2.10 Å.", "The defect's own relaxation in DD-RSH-CAM gained 0.16 eV at +2, 0.05 eV at +1, 0.02 eV at 0, 0.01 eV at −1, 0.03 eV at −2, 0.03 eV at −3 and 0.02 eV at −4.", "At a charge of +1 the defect can capture an electron from the conduction-band bottom, which frees 5.48 eV. The atoms then move, by 1.5 amu^½ Å in mass-weighted distance, and give 1.77 eV to phonons, so the emission peaks at 3.71 eV. Of that relaxation, 0.52 eV is the correction for the cell's size, mostly for the ions' polarisation beyond it. The motion and its forces are only those within the cell. By the forces that set off that motion, the phonons' mean energy is 80 meV, and so the Huang–Rhys factor is 22. That makes the band 0.89 eV wide at half its height in the cold, and 0.93 eV at 300 K. The two states' parabolas cross 1.9 eV up, which is the classical barrier to capture without light. Any error in DD-RSH-CAM's gap passes into these energies. Stiff modes rule the phonons' mean energy, so the Huang–Rhys factor is a lower bound. This isn't the light of a transition within Pd's own d or f shells, which wasn't calculated. This hybrid's light, as it's calculated here, wasn't checked against measurement.", "Where Pd has a partly filled d or f shell, its levels are less sure, since its starting structures and spins come from semilocal functionals, and a hybrid too can misplace such a shell.", "In our tests on oxides of Zn, Cd or main-group metals, DD-RSH-CAM's gap was usually wider than the measured one, in nine of them by 0.7 eV on average. So this gap may be too wide, and levels may lie nearer one edge or both than is given."]}, "run_times": ["HSE06 single point, with a search for lower states, in our DFT code (78 atoms): 170 s on 8 vCPUs (AMD EPYC).", "HSE06 relaxation, with a search for lower states, in our DFT code (78 atoms): 87 s on 8 vCPUs (AMD EPYC).", "HSE06 band edges of the host in our DFT code (2 atoms): 5 s on 16 vCPUs (AMD EPYC).", "HSE06 relaxation, with a search for lower states, in our DFT code, 7 runs (78 atoms): 13 to 22 s each on one H200.", "DD-RSH-CAM single point, with a search for lower states, in our DFT code (78 atoms): 275 s on 8 vCPUs (AMD EPYC).", "DD-RSH-CAM relaxation, with a search for lower states, in our DFT code (78 atoms): 150 s on 8 vCPUs (AMD EPYC).", "DD-RSH-CAM band edges of the host in our DFT code (2 atoms): 6 s on 16 vCPUs (AMD EPYC).", "DD-RSH-CAM relaxation, with a search for lower states, in our DFT code, 7 runs (78 atoms): 22 to 37 s each on one H200.", "HSE06 single point, with a search for lower states, in our DFT code (78 atoms): 17 s on one H200.", "DD-RSH-CAM single point, with a search for lower states, in our DFT code (78 atoms): 24 s on one H200.", "HSE06 single point of a reference in our DFT code, 2 runs (1 to 2 atoms): 21 to 24 s each on 8 vCPUs (AMD EPYC).", "r²SCAN single point, with a search for lower states, in our DFT code, 6 runs (78 atoms): 38 to 122 s each on 8 vCPUs (AMD EPYC, Intel Xeon).", "r²SCAN single point of a reference in our DFT code, 2 runs (1 to 2 atoms): 3 to 4 s each on 8 vCPUs (AMD EPYC).", "G₀W₀ of the host in our DFT code (2 atoms): 4 s on 32 vCPUs (AMD EPYC).", "G₀W₀ of a doped supercell in our DFT code, 2 runs (78 atoms): 91 to 106 s each on 16 vCPUs (Intel Xeon)."]}